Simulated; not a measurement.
{"formula": "InIr4Te8", "space_group": "F-43m", "property": "Mössbauer parameters", "of": {"nucleus": "193Ir"}, "method": {"name": "r²SCAN+rVV10", "program": "dft", "known_error": "These runs use's own PAW data, which differ from the ground state's."}, "notes": ["Spin–orbit coupling is left out, which can move the gradients at and beside In, Ir and Te. In our tests it moved some heavy elements' by next to nothing, and Bi's in Bi₂Se₃ by over half."], "caution": "The crystal's structure or ground state is in some doubt; see the notes after the results.", "structure": {"cell": {"a": 11.322}, "sites": [["In", "4a", 0, 0, 0], ["Ir", "16e", 0.3778, 0.3778, 0.3778], ["Te", "16e", 0.1426, 0.1426, 0.1426], ["Te", "16e", 0.611, 0.611, 0.611]], "relaxed_in": "r²SCAN+rVV10", "starting_structure": "a calculated one from the Alexandria database"}, "values": {"sites": {"Ir": {"isomer_shift_mm_per_s": -0.47, "quadrupole_splitting_mm_per_s": -1.57, "Vzz_1e21_V_per_m2": -10.2, "asymmetry": 0, "Vzz_axis": "along ⟨111⟩"}}}, "ground_state": {"method": "r²SCAN+rVV10", "program": "dft", "energy_above_hull_meV_per_atom": 80, "magnetic_order": "none"}, "notes_on_the_results": {"notes": ["The parameters are for atoms at rest. Velocities are for the γ ray of 73 keV. The splitting has the sign of eQVzz, for the ground level's tabulated quadrupole moment Q of +751 mb (Stone, IAEA, INDC(NDS)-0833, 2021).", "By Löwdin's projections in the DFT code, Ir's d orbitals hold 8.13 electrons, and dxy + dx²−y² − (dxz + dyz)/2 − dz² is +0.02, with z along the axis of Vzz. These counts move charge from anions to cations, so they compare only between sites with like neighbours, and to about 0.03 electron. A positive imbalance makes Vzz more positive, but uneven p orbitals, which aren't counted, often outweigh it.", "The isomer shift is against Ir metal, from the density at the nucleus by a straight line that is fitted to the measured shifts of 7 sites. So few sites make the known error itself unsure, and five of them are complex ions, which we calculated in salts of our own choice.", "The remaining notes are on the crystal's structure and ground state.", "The ground state's Fermi level lies less than 0.1 eV below a gap of about 0.6 eV, with 1 hole between them for every 13 atoms.", "Spin–orbit coupling takes the ground state's density of states at the Fermi level from 0.83 to 0.44 per eV per atom. So large a change may come from a sharp peak, and is then unreliable."]}, "run_times": {"this_property": ["r²SCAN+rVV10 single point with electric field gradients (13 atoms, 8×8×8 k-mesh): 76 s on 4 vCPUs (Intel Xeon).", "r²SCAN+rVV10 single point with electric field gradients on a coarser k-mesh as a check (13 atoms, 6×6×6 k-mesh): 74 s on 4 vCPUs (Intel Xeon).", "r²SCAN+rVV10 single point (13 atoms, 6×6×6 k-mesh): 63 s on 4 vCPUs (Intel Xeon).", "Together these used 14 vCPU-minutes."]}}